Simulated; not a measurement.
{"formula": "Sc2V4Co3C3", "space_group": "C2/c", "property": "Bader charges", "method": {"name": "r²SCAN, with Bader's analysis of the density", "program": "our DFT code", "known_error": "In our tests on over 100 crystals, our DFT code's and VASP's mean charges of an element differed by 0.01 e in the median, and by about 0.3 e at most, in perchlorates, where our DFT code's match a calculation with all the electrons."}, "notes": ["A Bader charge is not an oxidation state: in a salt it's usually smaller, and in an alloy it also counts how the atoms share the space.", "Our own script averages the atoms' charges, and gives any maximum of the density on a bond between two like atoms of a non-metal or metalloid to those atoms.", "Electrons between the atoms, as in an electride, count as an atom's unless the density has a maximum there.", "The remaining notes are on the crystal's structure and ground state.", "r²SCAN puts the magnetic metals Cr, Fe and Co too low in energy beside many of their compounds, so one that has been made can seem unstable, most of all where that element is among its competing phases.", "r²SCAN can give a metal moments that are too large, or that the real one lacks, and can choose the wrong order."], "structure": {"cell": {"a": 8.879, "b": 5.139, "c": 12.896, "beta": 103.83}, "sites": [["Sc", "8f", 0.039, 0.0815, 0.8796], ["V", "8f", 0.1115, 0.4072, 0.0838], ["V", "8f", 0.2261, 0.4208, 0.4165], ["Co", "4e", 0, 0.4173, 0.25], ["Co", "8f", 0.2488, 0.1639, 0.2498], ["C", "4c", 0.25, 0.25, 0], ["C", "8f", 0.0865, 0.2594, 0.4999]], "relaxed_in": "r²SCAN", "starting_structure": "a calculated one from the Open Quantum Materials Database"}, "values": {"mean_charges_e": {"Sc": 1.62, "V": 1.21, "Co": -0.9, "C": -1.79}, "mean_basin_volumes_Å3": {"Sc": 10.1, "V": 9.4, "Co": 16.8, "C": 11.6}}, "ground_state": {"method": "r²SCAN", "program": "our DFT code", "energy_above_hull_meV_per_atom": 36, "magnetic_order": "antiferromagnetic"}, "run_times": {"this_property": ["Our DFT code, r²SCAN single point with Bader charges (24 atoms, 300 k-points, spin-polarised): 7.4 min on 16 vCPUs (Intel Xeon)."]}}